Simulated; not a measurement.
{"formula": "BaSc3(BO3)4", "space_group": "R32", "property": "phonon spectrum", "method": {"name": "harmonic phonons by finite displacements in r²SCAN", "program": "The DFT code for the forces and phonopy 4.13 for the interpolation, with our own scripts for the force constants and sums", "known_error": "In our tests on crystals that r²SCAN makes magnetic metals, the highest optical frequency at Γ, without any longitudinal shift, was typically 4% from the measured one and at worst 19% (12 crystals), but it gave a stable ferromagnet (hcp Co) a large imaginary mode in two programs."}, "notes": ["The force constants are from frozen waves at 4 distinct wavevectors, on a superlattice that is at least 12 Å across.", "The electrons are smeared by 0.15 eV, which weakens any anomaly that comes from the Fermi surface.", "The sums over the modes are given whether or not the crystal survives to each temperature, and leave out anharmonicity, thermal expansion, the electrons' part and the spins' part.", "The k-points can move a metal's low modes far: in our tests a denser mesh raised one by half in one metal, and made a large imaginary one real in another.", "The spectrum is that of this magnetic state, and weak moments that the real metal lacks could hide an instability.", "An instability that the Fermi surface causes between the calculated wavevectors could be missed, as could a weak one to a uniform strain.", "The Debye temperature is that of a Debye spectrum with the same mean frequency, and can lie far from the usual one, which rests on the sound waves.", "The dispersion's lines are in the reciprocal axes of the conventional cell, and run from Γ up to the wave that doubles the primitive cell. A point with * is interpolated, which is least sure for the lowest branches, and can make a real mode imaginary.", "Wavevectors q are in the reciprocal axes of the conventional cell. After ≡ comes the shortest equivalent one.", "The remaining notes are on the crystal's structure and ground state.", "Without a U, r²SCAN can turn an insulating oxide or halide with moments into a metal.", "r²SCAN can give a metal moments that are too large, or that the real one lacks, and can choose the wrong order."], "caution": "Some of these results are doubtful; see the notes after them.", "values": {"has_imaginary_modes": false, "highest_frequency_cm-1": 1298, "optical_frequencies_at_gamma_cm-1": [44, 84, 84, 133, 133, 147, 158, 158, 169, 185, 206, 212, 212, 222, 222, 238, 260, 261, 261, 268, 279, 279, 310, 314, 314, 341, 341, 349, 349, 350, 398, 398, 417, 510, 510, 556, 556, 558, 590, 626, 626, 692, 721, 721, 729, 889, 913, 913, 990, 1174, 1174, 1202, 1202, 1210, 1272, 1276, 1276], "frequencies_at_zone_boundary_cm-1": {"q = (1/2, 0, 1/2)": [49, 70, 90, 93, 109, 113, 129, 150, 160, 161, 174, 180, 191, 203, 211, 212, 219, 225, 229, 238, 246, 254, 266, 278, 285, 295, 310, 318, 334, 339, 349, 354, 366, 375, 406, 413, 514, 522, 546, 553, 558, 595, 614, 624, 702, 704, 726, 732, 883, 895, 934, 944, 1169, 1173, 1200, 1221, 1222, 1272, 1274, 1288], "q = (0, 1/2, 1) ≡ (1/2, 1/2, 0)": [63, 84, 102, 107, 128, 137, 146, 149, 159, 166, 185, 194, 196, 197, 201, 203, 220, 223, 226, 235, 258, 261, 266, 271, 283, 293, 305, 318, 333, 335, 342, 363, 367, 382, 393, 428, 512, 527, 541, 550, 555, 596, 609, 613, 694, 721, 726, 727, 878, 903, 909, 916, 1169, 1172, 1205, 1222, 1241, 1264, 1282, 1296], "q = (0, 0, 3/2) ≡ (0, 1, 1/2)": [84, 93, 93, 126, 126, 135, 145, 145, 180, 180, 186, 195, 196, 196, 204, 216, 216, 238, 239, 239, 254, 254, 254, 280, 280, 285, 306, 318, 333, 333, 339, 339, 347, 417, 428, 428, 529, 529, 535, 544, 544, 598, 600, 600, 704, 704, 727, 742, 867, 884, 884, 916, 1171, 1171, 1201, 1244, 1244, 1280, 1280, 1293]}, "dispersion_cm-1": {"(ζ, 0, 0)": {"ζ = 0": [0, 0, 0, 44, 83, 83, 133, 133, 147, 158, 158, 169, 185, 206, 212, 212, 222, 222, 238, 260, 261, 261, 268, 279, 279, 310, 314, 314, 341, 341, 349, 349, 350, 398, 398, 417, 510, 510, 556, 556, 558, 590, 626, 626, 692, 721, 721, 729, 889, 913, 913, 990, 1174, 1174, 1202, 1202, 1210, 1272, 1276, 1276], "ζ = 3/4*": [73, 86, 98, 104, 130, 141, 142, 153, 156, 167, 180, 188, 192, 198, 201, 208, 220, 224, 232, 235, 257, 263, 267, 272, 284, 292, 307, 318, 328, 338, 343, 355, 359, 380, 399, 432, 519, 526, 540, 548, 556, 595, 606, 616, 695, 722, 725, 727, 878, 890, 910, 932, 1168, 1173, 1203, 1223, 1240, 1264, 1283, 1295], "ζ = 3/2": [63, 84, 102, 107, 128, 137, 146, 149, 159, 166, 185, 194, 196, 197, 201, 203, 220, 223, 226, 235, 258, 261, 266, 271, 283, 293, 305, 318, 333, 335, 342, 363, 367, 382, 393, 428, 512, 527, 541, 550, 555, 596, 609, 613, 694, 721, 726, 727, 878, 903, 909, 916, 1169, 1172, 1205, 1222, 1241, 1264, 1282, 1296]}, "(ζ, ζ, 0)": {"ζ = 0": [0, 0, 0, 44, 83, 83, 133, 133, 147, 158, 158, 169, 185, 206, 212, 212, 222, 222, 238, 260, 261, 261, 268, 279, 279, 310, 314, 314, 341, 341, 349, 349, 350, 398, 398, 417, 510, 510, 556, 556, 558, 590, 626, 626, 692, 721, 721, 729, 889, 913, 913, 990, 1174, 1174, 1202, 1202, 1210, 1272, 1276, 1276], "ζ = 1/3*": [56, 73, 87, 97, 117, 136, 145, 152, 154, 172, 178, 190, 193, 195, 205, 207, 216, 229, 234, 239, 254, 254, 265, 270, 287, 298, 307, 316, 333, 337, 344, 357, 361, 381, 392, 423, 518, 522, 542, 552, 556, 596, 614, 616, 694, 721, 725, 727, 880, 904, 915, 930, 1170, 1172, 1204, 1216, 1237, 1266, 1281, 1290], "ζ = 1/2": [63, 84, 102, 107, 128, 137, 146, 149, 159, 166, 185, 194, 196, 197, 201, 203, 220, 223, 226, 235, 258, 261, 266, 271, 283, 293, 305, 318, 333, 335, 342, 363, 367, 382, 393, 428, 512, 527, 541, 550, 555, 596, 609, 613, 694, 721, 726, 727, 878, 903, 909, 916, 1169, 1172, 1205, 1222, 1241, 1264, 1282, 1296]}, "(0, 0, ζ)": {"ζ = 0": [0, 0, 0, 44, 83, 83, 133, 133, 147, 158, 158, 169, 185, 206, 212, 212, 222, 222, 238, 260, 261, 261, 268, 279, 279, 310, 314, 314, 341, 341, 349, 349, 350, 398, 398, 417, 510, 510, 556, 556, 558, 590, 626, 626, 692, 721, 721, 729, 889, 913, 913, 990, 1174, 1174, 1202, 1202, 1210, 1272, 1276, 1276], "ζ = 3/4*": [77, 89, 97, 103, 113, 141, 143, 154, 155, 163, 163, 165, 180, 196, 207, 215, 224, 225, 233, 238, 245, 264, 275, 277, 280, 287, 317, 322, 325, 334, 342, 355, 361, 372, 406, 430, 512, 524, 547, 547, 558, 592, 609, 621, 697, 713, 725, 729, 879, 899, 907, 956, 1166, 1174, 1204, 1212, 1233, 1268, 1278, 1294], "ζ = 3/2": [84, 93, 93, 126, 126, 135, 145, 145, 180, 180, 186, 195, 196, 196, 204, 216, 216, 238, 239, 239, 254, 254, 254, 280, 280, 285, 306, 318, 333, 333, 339, 339, 347, 417, 428, 428, 529, 529, 535, 544, 544, 598, 600, 600, 704, 704, 727, 742, 867, 884, 884, 916, 1171, 1171, 1201, 1244, 1244, 1280, 1280, 1293]}}, "density_of_states": {"bin_width_cm-1": 100, "percent_of_modes": [6, 17, 20, 14, 3, 10, 5, 5, 3, 4, 0, 3, 10]}, "mean_frequency_cm-1": 488, "mean_frequency_by_element_cm-1": {"Ba": 103, "Sc": 236, "B": 852, "O": 462}, "debye_temperature_of_the_mean_frequency_K": 937, "widest_gap_cm-1": 176, "branch_groups": [{"branches": 36, "range_cm-1": [0, 439], "kinetic_energy_percent": {"O": 61, "Sc": 24}}, {"branches": 5, "range_cm-1": [507, 559], "kinetic_energy_percent": {"O": 85, "B": 13}}, {"branches": 3, "range_cm-1": [590, 627], "kinetic_energy_percent": {"O": 83, "B": 15}}, {"branches": 4, "range_cm-1": [692, 742], "kinetic_energy_percent": {"B": 75, "O": 25}}, {"branches": 4, "range_cm-1": [867, 990], "kinetic_energy_percent": {"O": 98}}, {"branches": 2, "range_cm-1": [1166, 1175], "kinetic_energy_percent": {"B": 70, "O": 30}}, {"branches": 3, "range_cm-1": [1200, 1244], "kinetic_energy_percent": {"B": 67, "O": 32}}, {"branches": 3, "range_cm-1": [1263, 1298], "kinetic_energy_percent": {"B": 70, "O": 30}}], "zero_point_energy_meV_per_atom": 90.8, "vibrational_free_energy_meV_per_atom": {"50 K": 91, "100 K": 89, "200 K": 82, "298 K": 68, "600 K": -8, "1000 K": -159}, "vibrational_entropy_J_per_K_mol_atoms": {"50 K": 1.0, "100 K": 4.0, "200 K": 10.9, "298 K": 16.8, "600 K": 30.2, "1000 K": 41.8}, "isochoric_heat_capacity_J_per_K_mol_atoms": {"50 K": 2.3, "100 K": 6.9, "200 K": 13.0, "298 K": 16.5, "600 K": 21.5, "1000 K": 23.5}, "isochoric_specific_heat_at_298_K_J_per_g_K": 0.652, "mean_on_site_force_constant_N_per_m": {"Ba": 114, "Sc": 176, "B": 557, "O": 293}, "rms_displacement_along_one_axis_at_298_K_Å": {"Ba": 0.091, "Sc": 0.076, "B": 0.078, "O": 0.095}, "rms_displacement_along_one_axis_at_0_K_Å": {"Ba": 0.038, "Sc": 0.044, "B": 0.053, "O": 0.06}, "rms_displacement_by_axis_at_298_K_Å": {"Ba": {"c": 0.095, "perpendicular to c": 0.088}, "Sc": {"c": 0.082, "perpendicular to c": 0.073}, "B": {"c": 0.087, "perpendicular to c": 0.072}, "O": {"c": 0.107, "perpendicular to c": 0.088}}}, "structure": {"cell": {"a": 9.891, "c": 8.246}, "sites": [["Ba", "3a", 0, 0, 0], ["Sc", "9d", 0.5541, 0, 0], ["B", "3b", 0, 0, 0.5], ["B", "9e", 0.4439, 0, 0.5], ["O", "9e", 0.5842, 0, 0.5], ["O", "9e", 0.8604, 0, 0.5], ["O", "18f", 0.0251, 0.2234, 0.196]], "relaxed_in": "r²SCAN", "starting_structure": "a calculated one from the Alexandria database"}, "ground_state": {"method": "r²SCAN", "program": "dft", "energy_above_hull_meV_per_atom": 48, "magnetic_order": "ferromagnetic", "kind_of_order_is_decided_in_this_method": false}, "notes_on_the_results": {"notes": ["The zone's boundary is listed only where a wave doubles the cell. The softest mode there has 66% of its kinetic energy on Ba, 20% on O and 11% on Sc. Ba moves furthest.", "It's calculated as a metal, without LO–TO splitting, so if the real crystal has a gap, the top of each band of modes may be too low.", "The forces are those of its calculated ferromagnetic order at 0 K.", "The remaining notes are on the crystal's structure and ground state.", "The magnetic order is undecided, since the lowest states are too close to rank with confidence.", "The ground state's Fermi level lies about 0.4 eV below a gap of about 4.6 eV, with 1 hole between them for every 20 atoms. A functional without exact exchange, or a high symmetry, can spread out a carrier that the real crystal traps."]}, "run_times": {"this_property": ["r²SCAN single point, 102 runs (spin-polarised): from 16 s (20 atoms, 6×6×6 k-mesh) to 2.1 min (40 atoms, 108 k-points) on 16 vCPUs, summing to 2.3 h.", "phonopy, phonon spectrum and thermal properties from given force constants (20 atoms): 2 s on 4 vCPUs (AMD EPYC).", "phonopy, phonon density of states from given force constants (20 atoms): 2 s on 4 vCPUs (AMD EPYC).", "phonopy, phonon dispersion from given force constants (20 atoms): 1 s on 4 vCPUs (AMD EPYC).", "Together these used 37 vCPU-hours."]}}